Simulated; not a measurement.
{"formula": "Y4GeO8", "space_group": "Pnma", "property": "point defect", "of": {"defect": "O vacancy", "site": ["O", "4c", 0.1214, 0.25, 0.7764]}, "method": {"name": "DD-RSH-CAM supercell at one k-point, with the atoms held where r²SCAN left them after a search in PBEsol, and corrected for its size", "program": "VASP 6.6.1, with our DFT code for the band gap and the permittivities, and pydefect 0.10.1 for the correction", "known_error": "Seven anion vacancies' levels were 0.2 eV from measured ones on average."}, "notes": ["The exact exchange is cut off at 6.9 Å, the radius of a sphere of the supercell's volume, but the nearest images lie only 8.9 Å apart. A bond's or an ion's electrons spread over an Å or two, so they partly exchange with their own copies, which lowers the valence band, and can put a level in DD-RSH-CAM too high in the gap by perhaps 0.2 eV.", "The remaining notes are on the crystal's structure and ground state.", "The gap in r²SCAN is typically 20 to 30% too narrow, by our tests."], "caution": "Some of these results are doubtful; see the notes after them.", "values": {"stable_charges": null, "transition_levels": null}, "structure": {"cell": {"a": 18.201, "b": 7.098, "c": 5.438}, "sites": [["Y", "4c", 0.0202, 0.25, 0.0251], ["Y", "4c", 0.2157, 0.25, 0.0289], ["Y", "8d", 0.0975, 0.0067, 0.531], ["Ge", "4c", 0.3205, 0.25, 0.491], ["O", "4c", 0.1215, 0.25, 0.2767], ["O", "4c", 0.1214, 0.25, 0.7764], ["O", "4c", 0.3356, 0.25, 0.8132], ["O", "4c", 0.4016, 0.25, 0.3114], ["O", "8d", 0.0095, 0.5258, 0.2575], ["O", "8d", 0.2261, 0.5557, 0.8645]], "relaxed_in": "r²SCAN", "starting_structure": "a guess, made by putting other elements into another crystal's structure, and relaxing or resizing it with learned potentials"}, "ground_state": {"method": "r²SCAN", "program": "our DFT code", "energy_above_hull_meV_per_atom": 0, "magnetic_order": "none"}, "notes_on_the_results": {"notes": ["Charges from +2 to 0 were calculated, in a supercell of 104 atoms whose images lie 8.9 Å apart. There, at one mean-value k-point, away from Γ, VASP relaxed eight defect structures with PBEsol, and then, with r²SCAN, the best at each charge that the defect held. A relaxation stops, often at its first step in the second functional, once it is predicted to gain under 4 meV more in the first or 8 meV in the second, and that gain is counted. One that runs out of steps may have up to 50 meV left. The size correction (after Kumagai and Oba) uses a static permittivity of 11.3 to 15.3 by axis. Of three sites it is on the one that is lowest at a charge of +2, by 0.15 and 1.08 eV in PBEsol. Its other charges were started only there, and on another site its levels may differ. Of the six sites that O has, only three were calculated.", "VASP then ran DD-RSH-CAM on three of the defect's structures and on the perfect cell, with the atoms held. Those are the states that were stable in r²SCAN or might become so, and the hybrid hasn't tested any other charge. The valence-band top is the perfect cell's highest level, moved by r²SCAN's step from its k-point to the true top, and the gap of 6.4 eV is DD-RSH-CAM's by our DFT code. DD-RSH-CAM's share of exact exchange falls from 100% at short range to 27% at long range, which is the inverse of the crystal's electronic permittivity, and is half way between at 0.3 Å.", "Its levels in DD-RSH-CAM aren't settled, since the exact exchange reaches too far for a supercell of this shape.", "Counting from the valence-band top, the study from r²SCAN's energies, in HSE06's gap of 5.0 eV, has (+2/+1) at 3.18 eV; (+1/0) at 4.02 eV. That puts (+2/+1) 1.82 eV and (+1/0) 0.98 eV below HSE06's conduction-band bottom.", "These further numbers aren't settled. By DD-RSH-CAM's own states, at +2, +1 and 0, (+2/+1) lies 2.14 eV below the conduction-band bottom, and (+1/0) lies 1.32 eV below the conduction-band bottom."]}, "run_times": {"this_property": ["Our DFT code, r²SCAN DFPT permittivity and Born charges with their ground state (52 atoms, 16 k-points, further k-points of its own for the field's response): 83 s on 16 vCPUs (AMD EPYC).", "Our DFT code, RPA@r²SCAN dielectric matrix at one q-point with its ground state (52 atoms, 2 k-points, 2,931 empty bands, 100 eV screening cutoff): 5.6 min on 16 vCPUs (Intel Xeon).", "Our DFT code, DD-RSH-CAM single point (52 atoms, 12 k-points): 1.9 min on 32 vCPUs (AMD EPYC).", "Our DFT code, DD-RSH-CAM's screened stand-in single point with band energies (52 atoms, 12 k-points, bands at 1 k-point): 6.2 min on 32 vCPUs (Intel Xeon).", "Our DFT code, r²SCAN single point (52 atoms, 16 k-points): 28 s on 4 vCPUs (Intel Xeon).", "Our DFT code, HSE06 single point with band energies (52 atoms, 12 k-points, bands at 1 k-point): 2.0 min on 32 vCPUs (AMD EPYC).", "Our DFT code, r²SCAN single point with band energies (52 atoms, 24 k-points, bands at 4 k-points): 14 s on 16 vCPUs (AMD EPYC).", "Our DFT code, r²SCAN DFPT Γ-point phonons, permittivity and Born charges with their ground state (52 atoms, 16 k-points, further k-points of its own for the field's response): 5.3 min on 16 vCPUs (Intel Xeon).", "pydefect, finite-size charge corrections, 10 runs: 2 to 4 s each on 4 vCPUs, summing to 25 s.", "Its runs, timed or not, include those on the perfect crystal, and the semilocal search for the defect's structures."]}}